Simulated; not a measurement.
{"formula": "K3Ag2F7", "space_group": "Ccce", "property": "surface energy and work function", "of": {"face": "(1 1 0)", "termination": "F, with F at 0.78 Å, K at 0.88 Å and F at 1.13 Å beneath it as cut"}, "method": {"name": "r²SCAN on a slab", "program": "dft", "known_error": "In our r²SCAN tests, work functions were 0.2 eV too low on average and up to 0.7 (37 faces of 16 crystals), and five elements' mean surface energies within 21% of measurement; compounds' are untested."}, "notes": ["The surface stress is rough: in our test on one face of a metal, it went from 0.8 to 1.9 N/m with the mesh and the thickness.", "The cut isn't flat, but goes round some atoms.", "The cut breaks 23.3 K–F (2.55 to 3.08 Å) and 5.8 Ag–F (2.17 Å) bonds per nm², for the two new faces together.", "The slab is bare and stoichiometric. A learned potential (PET-OMat) chose its cut and starting positions, from which r²SCAN relaxed it, with its middle held. A reconstruction may have been missed, and no other thickness was tried."], "caution": "Some of these results are doubtful; see the notes after them.", "structure": {"origin_choice": 2, "cell": {"a": 6.115, "b": 21.645, "c": 6.114}, "sites": [["K", "4a", 0, 0.25, 0.25], ["K", "8f", 0, 0.0671, 0.25], ["Ag", "8f", 0, 0.651, 0.25], ["F", "4b", 0, 0.25, 0.75], ["F", "8f", 0, 0.5507, 0.25], ["F", "16i", 0.2357, 0.1542, 0.0138]], "relaxed_in": "r²SCAN", "starting_structure": "a measured one from the Crystallography Open Database", "slab": {"atoms": 48, "thickness_A": 11.8, "surface_cell": {"a": 6.11, "b": 11.25, "gamma": 90.0}}}, "values": {"surface_energy_J_per_m2": 0.38, "work_function_eV": 5.86, "tensile_surface_stress_averaged_over_directions_N_per_m": 0.4, "outer_atoms_move_out_from_slab_middle_A": {"F": -0.39}}, "ground_state": {"method": "r²SCAN", "program": "dft", "energy_above_hull_meV_per_atom": 15, "magnetic_order": "none"}, "notes_on_the_results": {"notes": ["The atoms of so soft a crystal can stay where the learned potential left them, with forces under the limit, so the outer atoms' moves are unsure.", "The remaining notes are on the crystal's structure and ground state.", "By the formula's charges, there are holes on its Ag or its anions, which r²SCAN may spread too far. So the real crystal may have moments or a gap, as most other salts with such holes do in our calculations."]}, "run_times": {"this_property": ["The learned potential PET-OMat, first guess at the structure, which DFT may not use (24 atoms): 11 s on 4 vCPUs (AMD EPYC).", "The learned potential PET-OMat, screening and relaxations of candidate slabs, 5 runs: from 67 s (at most 96 atoms, 1 face) to 14 min (at most 96 atoms, 12 faces) on 16 vCPUs, summing to 24 min.", "r²SCAN relaxation in a fixed cell, 3 runs (cell with vacuum): from 64 s (24 atoms, 36 k-points, 5 steps) to 72 s (48 atoms, 24 k-points, 5 steps) on 16 vCPUs, summing to 3.5 min.", "r²SCAN single point, 6 runs: from 19 s (24 atoms, 81 k-points, cell with vacuum) to 2.4 min (48 atoms, 45 k-points, cell with vacuum) on 16 vCPUs, summing to 5.3 min.", "Together these used 8.7 vCPU-hours.", "These runs were for 3 cuts of its faces together."]}}